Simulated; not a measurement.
{"formula": "PtS", "space_group": "P4_2/m", "property": "point defect", "of": {"defect": "Cl on S's site"}, "method": {"name": "DD-RSH-CAM supercell at one k-point, with the atoms held where r²SCAN left them after a search in PBEsol, and corrected for its size", "program": "VASP 6.6.1, with our DFT code for the band gap and the permittivities, and pydefect 0.10.1 for the correction", "known_error": "Seventeen donors' levels were 0.19 eV from measured ones on average, but the six deeper than 0.1 eV were 0.4 off and the worst 1.7."}, "notes": ["Those differ slightly, which adds to the error of any difference between the runs, and can by itself fail a check.", "Charges from +1 to −1 were calculated, in a supercell of 64 atoms whose images lie 11.3 Å apart. There, at one mean-value k-point, away from Γ, VASP relaxed eight defect structures with PBEsol, and then, with r²SCAN, the best at each charge that the defect held. A relaxation stops, often at its first step in the second functional, once it is predicted to gain under 4 meV more in the first or 8 meV in the second, and that gain is counted. One that runs out of steps may have up to 50 meV left. The size correction (after Kumagai and Oba) uses a static permittivity of 15.3 to 15.9 by axis, from our DFT code's perturbation theory with r²SCAN. That functional gives this crystal a direct gap of only 0.54 eV, so the permittivity is a rough one, from a coarse k-mesh that avoids the points of high symmetry.", "Only the nearest neighbours are listed, so longer bonds may be left out.", "A shallow level's depth isn't the hybrid's own, since the model takes its mass and permittivity from the study in r²SCAN.", "The remaining notes are on the crystal's structure and ground state.", "A real form can lie above another if it is made at high pressure or temperature. DFT can also misrank two forms, as r²SCAN puts rutile above anatase, and hcp Co above bcc."], "caution": "Some of these results are doubtful; see the notes after them.", "structure": {"cell": {"a": 6.45, "c": 6.616}, "sites": [["Pt", "2c", 0, 0.5, 0], ["Pt", "2e", 0, 0, 0.25], ["Pt", "4j", 0.4709, 0.2556, 0], ["S", "8k", 0.1937, 0.3072, 0.2269]], "relaxed_in": "r²SCAN", "starting_structure": "a calculated one from the Materials Project"}, "values": {"host_band_gap_eV": 1.18, "stable_charges": [1, 0], "transition_levels": [{"charges": "+1/0", "above_valence_band_eV": 1.14, "below_conduction_band_eV": 0.04, "kind": "shallow donor"}]}, "ground_state": {"method": "r²SCAN", "program": "our DFT code", "energy_above_hull_meV_per_atom": 36, "magnetic_order": "none"}, "notes_on_the_results": {"notes": ["VASP then ran DD-RSH-CAM on two of the defect's structures and on the perfect cell, with the atoms held. Those are the states that were stable in r²SCAN or might become so, and the hybrid hasn't tested any other charge. The valence-band top is the perfect cell's highest level, moved by r²SCAN's step from its k-point to the true top, and the gap of 1.2 eV is DD-RSH-CAM's by our DFT code. These values leave out spin–orbit coupling, which narrows the ground state's gap by 0.07 eV. DD-RSH-CAM's share of exact exchange falls from 100% at short range to 6% at long range, which is the inverse of the crystal's electronic permittivity, and is half way between at 0.3 Å. Where a band edge is made of d levels whose shell isn't full, DD-RSH-CAM's gap can be far too wide: by 1 to 3 eV in the monoxides from MnO to NiO (Liu et al., 2020, J. Phys.: Condens. Matter 32, 015502). In our tests it is 0.7 eV too wide in TiO₂, whose shell is empty, and in LiCoO₂, whose cobalt has no moment, it is 6.5 eV where HSE06 gives 4.2.", "As the Fermi level rises through the gap, the defect's charge goes from +1 to 0. (+1/0) is shallow: no deeper state of its electron was found, and a hydrogen-like model with a calculated band mass of 0.69 free-electron masses binds it by roughly 0.039 eV. No negative state was found to be stable in the gap.", "Counting from the valence-band top, the study from r²SCAN's energies, in HSE06's gap of 1.3 eV, has (+1/0) shallow, about 0.039 eV from the conduction-band bottom by a hydrogen-like model.", "At a charge of +1, it has 4 Pt at 2.40 to 2.46 Å, where S had 4 Pt at 2.32 to 2.36 Å.", "This method can miss carriers that trap themselves on low-spin Co in its oxides, so it may miss one on Pt here, and a shallow level may in truth be deep. At a charge of −1 the extra electrons spread widely from each of the search's usual starting structures that settled in PBEsol, whose conduction band lies too low. So four distorted starting structures were relaxed again at a k-point where that band lies 0.26 eV higher. None gave a settled structure with those electrons localised in the gap. A DX centre isn't ruled out.", "The remaining notes are on the crystal's structure and ground state.", "The crystal lies 36 meV per atom above another structure of this formula, a measured one (COD 1011334) in space group P4_2/mmc.", "In r²SCAN, a gap as narrow as this crystal's is often half the real one, or less."]}, "run_times": {"this_property": ["Our DFT code, r²SCAN DFPT permittivity and Born charges with their ground state (16 atoms, 128 k-points, further k-points of its own for the field's response): 70 s on 16 vCPUs (AMD EPYC).", "Our DFT code, RPA@r²SCAN dielectric matrix at one q-point with its ground state (16 atoms, 2 k-points, 1,148 empty bands, 150 eV screening cutoff): 28 s on 16 vCPUs (AMD EPYC).", "Our DFT code, DD-RSH-CAM single point (16 atoms, 54 k-points): 71 s on 16 vCPUs (AMD EPYC).", "Our DFT code, DD-RSH-CAM's screened stand-in single point with band energies (16 atoms, 54 k-points, bands at 5 k-points): 2.0 min on 16 vCPUs (AMD EPYC).", "Our DFT code, r²SCAN single point (16 atoms, 36 k-points): 6 s on 4 vCPUs (AMD EPYC).", "Our DFT code, HSE06 single point with band energies (16 atoms, 54 k-points, bands at 5 k-points): 1.7 min on 16 vCPUs (AMD EPYC).", "Our DFT code, r²SCAN single point with band energies (16 atoms, 5×5×5 k-mesh, bands at 4 k-points): 14 s on 4 vCPUs (AMD EPYC).", "Our DFT code, r²SCAN DFPT permittivity and Born charges with their ground state (16 atoms, 32 k-points): 2.5 min on 16 vCPUs (AMD EPYC).", "Our DFT code, r²SCAN DFPT Γ-point phonons with their ground state (16 atoms, 32 k-points): 10 min on 16 vCPUs (AMD EPYC).", "pydefect, finite-size charge corrections, 8 runs: 1 to 3 s each on 4 vCPUs, summing to 15 s.", "Its runs, timed or not, include those on the perfect crystal, and the semilocal search for the defect's structures."]}}